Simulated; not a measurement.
{"formula": "Sr2CaAs2", "space_group": "P-3m1", "property": "effective masses", "method": {"name": "r²SCAN+rVV10 without spin–orbit coupling or phonons, as the bare bands' conductivity masses, averaged over each edge's carriers at 300 K", "program": "The DFT code and BoltzTraP2 26.3.1", "known_error": "In our tests against HSE06 with spin–orbit coupling, r²SCAN's mean masses were 8% off for the electrons of 12 semiconductors and 13% off for the holes of nine, which were mostly too light."}, "notes": ["A carrier's mass is the harmonic mean over directions.", "The distance to the next band is the least at one k-point, among the states within 0.1 eV of the edge."], "caution": "The crystal's structure or ground state is in some doubt; see the notes after the results.", "values": {"electron_mass_mₑ": 0.44, "electron_masses_by_direction_mₑ": {"in the ab plane": 0.47, "along c": 0.4}, "electron_density_of_states_mass_mₑ": 0.68, "effective_density_of_conduction_states_at_300_K_per_cm3": 1.4e+19, "conduction_bottom_at": "K", "distance_to_the_next_conduction_band_eV": 1.41, "hole_mass_mₑ": 0.42, "hole_masses_by_direction_mₑ": {"in the ab plane": 1.6, "along c": 0.17}, "hole_density_of_states_mass_mₑ": 0.74, "effective_density_of_valence_states_at_300_K_per_cm3": 1.6e+19, "valence_top_at": "Γ", "distance_to_the_next_valence_band_eV": 1.1}, "structure": {"cell": {"a": 5.145, "c": 6.673}, "sites": [["Sr", "2d", "1/3", "2/3", 0.3082], ["Ca", "1a", 0, 0, 0], ["As", "2d", "1/3", "2/3", 0.792]], "relaxed_in": "r²SCAN+rVV10", "starting_structure": "a guess, made by putting other elements into another crystal's structure, and relaxing or resizing it with learned potentials"}, "ground_state": {"method": "r²SCAN+rVV10", "program": "dft", "energy_above_hull_meV_per_atom": 80, "magnetic_order": "none"}, "notes_on_the_results": {"notes": ["The remaining notes are on the crystal's structure and ground state.", "Another structure of this formula, one from Alexandria in space group Ibam, lies 24 meV per atom below the crystal.", "At its size, the gap in r²SCAN+rVV10 is typically 20 to 40% too narrow, by our tests, and can be under half the real one."]}, "run_times": {"this_property": ["r²SCAN+rVV10 single point with band energies, 4 runs (5 atoms, 144 k-points): from 10 s (bands at 50 k-points) to 13 s (bands at 184 k-points) on 4 vCPUs (AMD EPYC), summing to 47 s.", "r²SCAN+rVV10 single point with band energies, 2 runs (5 atoms, 144 k-points, bands at 320 k-points): 8 to 11 s each on 16 vCPUs (AMD EPYC).", "BoltzTraP2, band interpolation and Boltzmann transport (5 atoms, 2 bands, 510 irreducible k-points): 31 s on 4 vCPUs (AMD EPYC).", "Together these used 10 vCPU-minutes."]}}